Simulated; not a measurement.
{"formula": "LaRhGa2", "space_group": "Cmmm", "property": "orbital make-up of the electronic states", "method": {"name": "r²SCAN, with Löwdin's projections of the states", "program": "our DFT code", "known_error": "In our tests on 61 crystals, our DFT code and VASP agreed within 0.05 eV on a centre and 1 point on a share nine times in ten, but another choice of orbitals often changes a share by 10 to 60% of itself, and typically moves a centre by 0.1 eV, or by 0.3 for an early metal's d and 0.7 for a metal's p."}, "notes": ["Our DFT code projects the states on free atoms' orbitals, made orthogonal by Löwdin's method, and our own script averages over energy, so counts and shares are approximate.", "A shell's centre is the mean energy of the middle 80% of its filled states, over all its element's atoms, and its marks are the means around their 10% and 90% points. Its count includes its share of the bonds, so a formally empty shell has one too.", "Energies are from the Fermi level, and states are counted down to −12 eV, or −17 for La 5d, Ga 4s and Ga 4p. A shell may have gaps between its marks, so its centre is a mean and needn't be a level. Weight in a distant band can pull a mark far out, and the centre too.", "Densities of states are of both spins, and are converged to about 5%, except beside narrow peaks and in dips. Those at the Fermi level are averaged over about 0.1 eV, so beside a steep edge they take in its tail.", "The rest of the states lies in shells that aren't named, such as most elements' outer s, or in no orbital, as between the atoms. Most metals' empty p shells aren't projected on, so their neighbours' counts and shares take in part of that weight.", "The d shell of La is wide enough to take in part of the neighbours' states, so its weight in the filled states and at the Fermi level can be too high.", "The f shell of La is empty in the free atom, so its count is mixed in from other states, and its weight in the filled states and at the Fermi level depends much on the projection."], "values": {"filled_shells": {"La 5d": {"electrons_per_atom": 2.0, "centre_eV": -2.23, "lower_mark_eV": -6.5, "upper_mark_eV": -0.3}, "La 4f": {"electrons_per_atom": 0.2, "centre_eV": -1.47, "lower_mark_eV": -4.3, "upper_mark_eV": -0.2}, "Rh 4d": {"electrons_per_atom": 8.3, "centre_eV": -2.5, "lower_mark_eV": -4.3, "upper_mark_eV": -1.2}, "Ga 4s": {"electrons_per_atom": 1.1, "centre_eV": -6.53, "lower_mark_eV": -8.4, "upper_mark_eV": -2.8}, "Ga 4p": {"electrons_per_atom": 2.1, "centre_eV": -2.59, "lower_mark_eV": -6.7, "upper_mark_eV": -0.4}}, "states_at_the_fermi_level_per_eV_per_atom": 0.68, "mean_states_per_eV_per_atom_in_ranges_from_the_fermi_level": {"−1.5 to 0 eV": 0.67, "−0.3 to 0 eV": 0.7, "0 to 0.3 eV": 0.62, "0 to 1.5 eV": 0.51}, "shares_at_the_fermi_level_percent": {"Ga 4p": 43, "La 5d": 26, "Rh 4d": 20, "La 4f": 4, "Ga 4s": 3, "the rest": 5}, "states_at_the_fermi_level_per_eV_per_atom_of_its_element": {"La 5d": 0.69, "La 4f": 0.1, "Rh 4d": 0.55, "Ga 4s": 0.034, "Ga 4p": 0.58}}, "structure": {"cell": {"a": 4.224, "b": 18.565, "c": 4.251}, "sites": [["La", "4i", 0, 0.3564, 0], ["Rh", "4j", 0, 0.0759, 0.5], ["Ga", "2a", 0, 0, 0], ["Ga", "2c", 0.5, 0, 0.5], ["Ga", "4j", 0, 0.2122, 0.5]], "relaxed_in": "r²SCAN", "starting_structure": "a calculated one, made by putting other elements into a structure from the Materials Project or the Crystallography Open Database and relaxing it with the learned potential PET-OMat"}, "ground_state": {"method": "r²SCAN", "program": "our DFT code", "energy_above_hull_meV_per_atom": 41, "magnetic_order": "none"}, "notes_on_the_results": {"notes": ["Within 1.5 eV of the Fermi level the density of states, per eV and atom and averaged over about 0.1 eV, is highest (0.75) at −1.45 eV. Within 1.5 eV of the Fermi level it is lowest (0.43) at +1.25 eV."]}, "run_times": {"this_property": ["Our DFT code, r²SCAN single point with density of states (8 atoms, 648 k-points, 16×16×16 k-mesh for the density of states): 46 s on 16 vCPUs (AMD EPYC)."]}}